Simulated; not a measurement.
{"title": "CF₄ breaking its C–F bond, on bare α-Al₂O₃(1-102)", "sort": "an etchant's dissociation", "process": "chemical etching, by neutral molecules or atoms in a vacuum, with no ions, light or solvent", "equation": "the surface + CF₄(g) → CF₃ (on 1 Al and 1 O) + F (on 1 Al)", "notation": "A star marks an atom that is bound to the rest of the solid, a dot a dangling bond, and (g) one molecule or atom in the gas.", "surface": "bare α-Al₂O₃(1-102).", "molecules": ["CF₄, carbon tetrafluoride"], "series": [{"series": "A molecule breaks one of its bonds on a bare surface (the surface: bare α-Al₂O₃(1-102))", "what_changes": "the etchant", "here": "CF₄"}, {"series": "A molecule breaks one of its bonds on a bare surface (the etchant: CF₄)", "what_changes": "the surface and its site", "here": "bare α-Al₂O₃(1-102)"}], "method": {"slab": "The slab was cut from the bulk crystal, with 3 layers of five planes, of which the lowest is held. Its back is bare and relaxed. For this record DFT relaxed all but the 50 held atoms of the slab's 150 (Al₆₀O₉₀), in a periodic cell of 10.80 by 11.29 Å at 87° (1.22 nm²) that is 25 Å high. The cell's sides and the held atoms' places were set beforehand, with our DFT code, another plane-wave PAW code.", "dft": "Plane-wave PAW DFT in VASP 6.6.1, with a cutoff of 500 eV, the Γ point alone, Gaussian smearing of 0.01 eV and a dipole correction. Each gas is one molecule in a box, at the same cutoff. The PAW datasets are VASP's Al, C_GW_new, F_GW_new and O_GW_new, whose projectors are applied in real space on slabs. Structures were converged on r²SCAN+rVV10's own forces, to 0.03 eV/Å unless a doubt says otherwise, by our optimiser, in which a learned potential only chooses the next point. Each energy is then a single point from a fresh start, with its total moment held at a whole number. Where a closed shell on a slab had orbitals that polarise easily, or a narrow gap, a start with opposed moments was tried too, and a triplet if that won, if the gap was narrow or, in r²SCAN+rVV10, if one atom had filled and empty levels close together. A molecule with a small gap was tried at other total moments. Other methods began from r²SCAN+rVV10's moments, and on a slab kept an open shell's total. The lowest state is given, and that search can miss a lower one. The values in HSE06-D3(BJ), rev-vdW-DF2 and RPBE are such single points on r²SCAN+rVV10's structures, and not those methods' own minima or saddles. RPBE has no dispersion term, so can put a state that dispersion binds, as it does a large adsorbed molecule, far too high. Short launches in RPBE start each run, seed its spins, and print the charges of r²SCAN+rVV10's orbitals, which they then hold still. Their energies and forces, of which VASP can warn, aren't used. HSE06's exact exchange is on VASP's coarser grid (PRECFOCK = Fast), which by an estimate puts about 1% of such cases off by 0.02 to 0.05 eV, or over 10% of a small value.", "search": "Paths were searched with the potential PET-MAD (PET-MAD-S 1.6, learned from r²SCAN without spin), with D3(BJ) added. From 3 choices of reacting atoms it relaxed 107 poses with the bonds half made, tried to climb from 15 of them to saddles, and drove the bonds from 10 other starts, and found 10 paths, repeats included. 2 of the lowest paths were then tried in DFT. The record gives one that runs downhill from the gas if there is one, and otherwise the lowest, preferring those without side reactions. Each saddle has a negative curvature in DFT, and was followed down on both sides. A lower path, or another reaction altogether, may exist. Any barrier between the gas and the path's start wasn't searched for in DFT. Beside those counts, a second search from 29 new starts, with another learned potential, offered DFT no further path. The lowest product was also sought by a second search, from new starts.", "zero_point_terms": "They are harmonic, from the vibrations of 15 atoms at and around the reacting bonds, with all the others held. DFT's are from central differences of 0.03 Å, which soften the turning of an X–H, so that a free H₂'s or HF's reads up to about 200i cm⁻¹. "}, "known_errors": ["This sort of step hasn't been checked against measurements. Where 17 saddles from the same search were set against experiments, mostly for small molecules on silicon and metals, r²SCAN+rVV10's energy from the gas was off by 0.38 eV on average (70% of their mean size), and too low in 16. These checks, and any counts of repeated searches, are from calculations in our DFT code, another code. The quickest 26 of 28 steps that were searched afresh in both codes had the same sort of outcome, though in one a search found only a part of the path. Their r²SCAN+rVV10 barriers and other energies differed by a mean 0.018 eV (under 2%), and by at most 0.05 eV but for two reaction energies (0.13 and 0.28 eV), whose searches probably found different products. The other 2 weren't compared.", "In a random 44 steps with a whole barrier, a harder search from another seed moved that by a mean 0.04 eV (3%), and lowered no highest saddle by over 0.05 eV, but in two it found only a barrier 0.3 or 0.5 eV (5 or 48%) higher. Of eight with a partial or stray path, it lowered one by 1.05 eV (75% of those barriers' mean). Of 11 with no barrier, it gave a saddle in one. ", "Energies are electronic ones, extrapolated to no smearing, with no zero-point, thermal or entropy terms and no spin–orbit coupling. They hold for this slab and coverage, and the slab's size wasn't varied for this case.", "The usual search tries only some starts, at nearby pairs of sites, so for a dissociation it can miss a much easier route, such as an attack from another side or by a farther atom."], "doubts": ["Some of these results are doubtful; see the notes after them."], "reacting_bonds": {"mechanism_searched": "One C–F bond parts. The halves were drawn towards open atoms of the surface, but are free to end anywhere, or to part further.", "site_and_mechanism": "with F drawn to Al and C to O", "bonds_to_break": ["F152–C151"], "pairs_that_the_search_drew_together": ["Al131–F152", "O147–C151"]}, "outcome": "One saddle was found on the path. The lowest product found with no other bond of the gas parted is CF₃ (on 2 Al and 1 O) + F (on 1 Al).", "values": [{"quantity": "barrier", "definition": "The energy of the saddle less that of the path's start.", "eV": {"r²SCAN+rVV10": 2.61, "HSE06-D3(BJ)": 3.01, "rev-vdW-DF2": 2.35, "RPBE": 2.34}, "agreement": "The slab's 3 methods with dispersion span 0.66 eV, or 25% of r²SCAN+rVV10's value.", "zero_point_term_to_add_eV": {"r²SCAN+rVV10": -0.06}}, {"quantity": "saddle's energy from the gas", "definition": "The energy of the saddle less that of the reactants apart. It's negative where the saddle lies below the gas's level.", "eV": {"r²SCAN+rVV10": 2.15, "HSE06-D3(BJ)": 2.7, "rev-vdW-DF2": 2.05, "RPBE": 2.62}, "agreement": "The slab's 3 methods with dispersion agree on the sign, and span 0.65 eV, or 30% of r²SCAN+rVV10's value. RPBE, without dispersion, has the same sign as r²SCAN+rVV10.", "zero_point_term_to_add_eV": {"r²SCAN+rVV10": -0.03}}, {"quantity": "reverse barrier", "definition": "The energy of the saddle less that of the path's end.", "eV": {"r²SCAN+rVV10": 3.89, "HSE06-D3(BJ)": 4.19, "rev-vdW-DF2": 3.6, "RPBE": 3.43}, "agreement": "The slab's 3 methods with dispersion span 0.59 eV, or 15% of r²SCAN+rVV10's value.", "zero_point_term_to_add_eV": {"r²SCAN+rVV10": -0.04}}, {"quantity": "largest rise", "definition": "Each method's own largest rise from one state to a later one, between the reactants and the products, among the states that it calculated. In r²SCAN+rVV10 it's from the path's start to the saddle.", "eV": {"r²SCAN+rVV10": 2.61, "HSE06-D3(BJ)": 3.01, "rev-vdW-DF2": 2.35, "RPBE": 2.62}, "agreement": "The slab's 3 methods with dispersion span 0.66 eV, or 25% of r²SCAN+rVV10's value.", "zero_point_term_to_add_eV": {"r²SCAN+rVV10": -0.06}}, {"quantity": "adsorption energy", "definition": "The energy of the path's start less that of the reactants apart. It's negative where the gas binds, before it reacts. Only places near the reacting sites were searched.", "eV": {"r²SCAN+rVV10": -0.46, "HSE06-D3(BJ)": -0.31, "rev-vdW-DF2": -0.3, "RPBE": 0.28}, "agreement": "The slab's 3 methods with dispersion agree on the sign, and span 0.16 eV, or 35% of r²SCAN+rVV10's value. RPBE, without dispersion, has the opposite sign to r²SCAN+rVV10.", "zero_point_term_to_add_eV": {"r²SCAN+rVV10": 0.02}}, {"quantity": "reaction energy", "definition": "The energy of the path's end less that of the reactants apart. It's negative where the step releases energy. The product is the minimum in which this path ends, and may not be the lowest.", "eV": {"r²SCAN+rVV10": -1.74, "HSE06-D3(BJ)": -1.5, "rev-vdW-DF2": -1.55, "RPBE": -0.81}, "agreement": "The slab's 3 methods with dispersion agree on the sign, and span 0.24 eV, or 14% of r²SCAN+rVV10's value. RPBE, without dispersion, has the same sign as r²SCAN+rVV10.", "zero_point_term_to_add_eV": {"r²SCAN+rVV10": 0.0}}, {"quantity": "reaction energy to the lowest product found", "definition": "The energy of the same bond's splitting, to the lowest product of a separate search over sites and conformers, which a learned potential proposed and DFT relaxed. No path to that product was calculated. This case's series take this value. Its route or site: with F drawn to Al and C to O. In it Al131 is bonded to F152, O146, O126, O121, O141 and O101; O141 is bonded to C151, Al131, Al136 and Al111; C151 is bonded to O141, F154, F153 and F155; F152 is bonded to Al131.", "eV": {"r²SCAN+rVV10": -2.03, "HSE06-D3(BJ)": -1.73, "rev-vdW-DF2": -1.83, "RPBE": -1.01}, "agreement": "The slab's 3 methods with dispersion agree on the sign, and span 0.30 eV, or 15% of r²SCAN+rVV10's value. RPBE, without dispersion, has the same sign as r²SCAN+rVV10."}], "rate_constants": {"about": "log₁₀ of rates in s⁻¹ over one saddle at one site, by harmonic transition-state theory. Each takes its method's energies, and r²SCAN+rVV10's quantum vibrations of the atoms that the zero-point terms cover, with those under 50 cm⁻¹ raised to that. The spread is that of the methods with dispersion. It isn't the whole error, since tunnelling, other paths, anharmonic motion and the other atoms' entropy are left out. None is given where a barrier is too low for the theory, or from a molecule that the method binds by under 3kT. They haven't been checked against measurements, and aren't rates of growth or etching.", "tables": [{"of": "From the gas over the saddle. It's for a free site and an ideal gas at 1 Torr, and holds while adsorbed molecules mostly desorb again. None is given where they would mostly fill the site.", "rates": [{"celsius": 25, "log10_per_second": {"r²SCAN+rVV10": -34.5, "HSE06-D3(BJ)": -43.7, "rev-vdW-DF2": -32.9, "RPBE": -42.4}, "spread_in_decades": 10.8}, {"celsius": 250, "log10_per_second": {"r²SCAN+rVV10": -18.6, "HSE06-D3(BJ)": -23.9, "rev-vdW-DF2": -17.7, "RPBE": -23.1}, "spread_in_decades": 6.2}, {"celsius": 600, "log10_per_second": {"r²SCAN+rVV10": -9.9, "HSE06-D3(BJ)": -13.1, "rev-vdW-DF2": -9.3, "RPBE": -12.6}, "spread_in_decades": 3.8}]}, {"of": "From the path's start over the saddle. The molecule can desorb instead, so this doesn't rank gases by how readily they react.", "rates": [{"celsius": 25, "log10_per_second": {"r²SCAN+rVV10": -30.7, "HSE06-D3(BJ)": -37.4, "rev-vdW-DF2": -26.3, "RPBE": null}, "spread_in_decades": 11.1}, {"celsius": 250, "log10_per_second": {"r²SCAN+rVV10": -11.9, "HSE06-D3(BJ)": -15.7, "rev-vdW-DF2": -9.4, "RPBE": null}, "spread_in_decades": 6.3}, {"celsius": 600, "log10_per_second": {"r²SCAN+rVV10": -1.9, "HSE06-D3(BJ)": -4.2, "rev-vdW-DF2": -0.4, "RPBE": null}, "spread_in_decades": 3.8}]}, {"of": "Backwards from the path's end over the saddle.", "rates": [{"celsius": 25, "log10_per_second": {"r²SCAN+rVV10": -52.3, "HSE06-D3(BJ)": -57.4, "rev-vdW-DF2": -47.3, "RPBE": -44.5}, "spread_in_decades": 10.1}, {"celsius": 250, "log10_per_second": {"r²SCAN+rVV10": -24.1, "HSE06-D3(BJ)": -27.0, "rev-vdW-DF2": -21.3, "RPBE": -19.6}, "spread_in_decades": 5.7}, {"celsius": 600, "log10_per_second": {"r²SCAN+rVV10": -9.1, "HSE06-D3(BJ)": -10.8, "rev-vdW-DF2": -7.4, "RPBE": -6.4}, "spread_in_decades": 3.4}]}]}, "notes": ["HSE06-D3(BJ)'s values, and any that build on them, are less sure for the saddle, where r²SCAN+rVV10's gap is under 0.3 eV, since exact exchange on so few k-points can open a false gap."], "states": {"about": "All of these are r²SCAN+rVV10's, unless a key names another method. An atom's number is its place in the cell, and a bonded neighbour is any atom within about 1.3 times the sum of the covalent radii, which at a saddle can be a mere contact. Energies count from the surface before the step, with any arriving gas far away. An imaginary wavenumber is from DFT's curvature along a direction that the optimiser's model gave, so its size is roughly a lower limit. Stiff vibrations are the harmonic ones above 1300 cm⁻¹, of the atoms around the reacting bonds alone. An atom's moment is that within its Voronoi cell. A slab's gap and edges are those of the whole thin slab at its k-points, surface states and underside included, so they aren't the material's own. Where a molecule has no bound empty level, its LUMO is a state of its box. The dipole is the whole cell's, and is positive where its positive end is on top. Bader's charges are from VASP's smooth valence density, in basins that critic2 found, and in tests lay up to 0.23 e from those of our DFT code (about 6% of Si's, and 10% of H's). ", "in_order": [{"state": "the surface before the step", "is": "a minimum", "bonded_neighbours_Å": {"Al131": "O141 1.77, O146 1.83, O101 1.87, O121 1.89, O126 1.98", "O147": "Al136 1.77, Al132 1.83, Al117 1.93"}, "bader_charges_e": {"Al131": 2.5, "O147": -1.65}, "gap_eV": {"r²SCAN+rVV10": 4.76, "HSE06-D3(BJ)": 5.74}, "band_edges_from_the_vacuum_eV": {"r²SCAN+rVV10": {"highest_filled": -6.57, "lowest_empty": -1.81}, "HSE06-D3(BJ)": {"highest_filled": -7.38, "lowest_empty": -1.64}}, "dipole_e_Å": -0.01}, {"state": "the arriving gas", "is": "a molecule of CF₄", "lengths_Å": {"F152–C151": 1.32}, "bonded_neighbours_Å": {"C151": "F154 1.32, F155 1.32, F152 1.32, F153 1.32", "F152": "C151 1.32"}, "bader_charges_e": {"C151": 2.64, "F152": -0.66}, "homo_lumo_gap_eV": {"r²SCAN+rVV10": 10.78, "HSE06-D3(BJ)": 11.86}}, {"state": "the path's start", "is": "a minimum", "energy_eV": -0.46, "lengths_Å": {"F152–C151": 1.35, "Al131–F152": 2.27, "O147–C151": 3.54}, "bonded_neighbours_Å": {"Al131": "O141 1.78, O146 1.83, O101 1.89, O121 1.90, O126 1.99, F152 2.27", "O147": "Al136 1.78, Al132 1.83, Al117 1.94", "C151": "F155 1.31, F153 1.31, F154 1.34, F152 1.35", "F152": "C151 1.35, Al131 2.27"}, "bader_charges_e": {"Al131": 2.51, "O147": -1.64, "C151": 2.63, "F152": -0.69, "sum over the atoms from the gas": -0.03}, "gap_eV": {"r²SCAN+rVV10": 4.77, "HSE06-D3(BJ)": 5.75}, "dipole_e_Å": 0.21}, {"state": "the saddle", "is": "a saddle", "energy_eV": 2.15, "lengths_Å": {"F152–C151": 2.35, "Al131–F152": 1.74, "O147–C151": 2.65}, "stiff_vibrations_per_cm": [1415, 1513], "bonded_neighbours_Å": {"Al131": "F152 1.74, O141 1.80, O146 1.85, O121 1.98, O126 2.09, O101 2.12", "O147": "Al136 1.82, Al132 1.91, Al117 2.01", "C151": "F155 1.26, F153 1.27, F154 1.28", "F152": "Al131 1.74"}, "bader_charges_e": {"Al131": 2.52, "O147": -1.51, "C151": 2.43, "F152": -0.81, "sum over the atoms from the gas": -0.26}, "moments_muB": {"cell": 0.0, "C151": 0.2, "O147": -0.13}, "gap_eV": {"r²SCAN+rVV10": 0.16, "HSE06-D3(BJ)": 1.1}, "dipole_e_Å": 0.51}, {"state": "the path's end", "is": "a minimum", "energy_eV": -1.74, "lengths_Å": {"F152–C151": 3.53, "Al131–F152": 1.67, "O147–C151": 1.3}, "stiff_vibrations_per_cm": [1367], "bonded_neighbours_Å": {"Al131": "F152 1.67, O141 1.82, O146 1.83, O121 2.05, O126 2.11, O101 2.28", "O147": "C151 1.30, Al136 1.92, Al132 2.18", "C151": "O147 1.30, F155 1.31, F153 1.33, F154 1.48", "F152": "Al131 1.67"}, "bader_charges_e": {"Al131": 2.52, "O147": -1.43, "C151": 2.5, "F152": -0.86, "sum over the atoms from the gas": -0.34}, "gap_eV": {"r²SCAN+rVV10": 4.65, "HSE06-D3(BJ)": 5.64}, "dipole_e_Å": -0.35, "other_bonds_since_the_reactants": "Al132–F154 formed, and O101–Al131 and Al117–O147 parted"}]}, "structures": {"about": "Positions in Å of the reacting groups and the atoms that hold them, with the vacuum along +z. The minima and saddles are r²SCAN+rVV10's. The slab is periodic in its plane, so two bonded atoms may be printed a cell apart.", "the path's start": "O101 2.37 0.94 12.86; Al117 4.60 3.49 13.30; O121 4.72 1.79 14.05; O126 3.96 -0.71 14.07; Al131 3.09 0.99 14.61; Al132 5.51 5.50 14.58; Al136 2.43 4.25 14.57; O141 2.20 2.49 14.99; O146 1.73 -0.17 15.00; O147 4.16 4.33 14.99; C151 4.63 1.83 17.45; F152 4.04 0.89 16.68; F153 5.11 1.22 18.51; F154 5.64 2.40 16.78; F155 3.75 2.73 17.79", "the saddle": "O101 2.39 0.93 12.89; Al117 4.58 3.46 13.27; O121 4.74 1.80 14.02; O126 3.96 -0.73 14.10; Al131 3.13 1.02 14.87; Al132 5.53 5.50 14.55; Al136 2.38 4.26 14.53; O141 2.15 2.53 14.97; O146 1.71 -0.15 15.02; O147 4.13 4.30 15.04; C151 4.42 3.24 17.46; F152 3.89 1.19 16.44; F153 4.96 2.33 18.16; F154 5.18 4.27 17.35; F155 3.18 3.43 17.57", "the path's end": "O101 2.37 0.92 12.86; Al117 4.63 3.42 13.18; O121 4.71 1.84 14.07; O126 3.94 -0.73 14.07; Al131 3.11 0.96 15.01; Al132 5.65 5.61 14.58; Al136 2.27 4.23 14.56; O141 2.15 2.50 15.00; O146 1.67 -0.17 14.99; O147 4.01 4.40 15.35; C151 4.58 4.21 16.51; F152 3.81 0.77 16.52; F153 5.12 3.01 16.72; F154 5.77 5.08 16.49; F155 3.89 4.57 17.56"}, "notes_on_the_results": {"doubts": ["Another proposed path, which might be lower, came to nothing in DFT. It reacted in another way first.", "The single point of the saddle has a force of 0.32 eV/Å, where the run that made its structure had 0.02. That run had no spin, and the single point has moments."]}, "run_times": ["search for the step's paths with the learned potential PET-MAD and D3(BJ) (155 atoms): 3,752 s on 16 vCPUs (AMD EPYC).", "starts for a second search with the learned potential PET-MAD and D3(BJ) (155 atoms): 604 s on 8 vCPUs (AMD EPYC).", "searches for saddles and their ends with a learned potential, and not DFT (155 atoms): 94 s on one shared H100.", "r²SCAN+rVV10 relaxation in VASP, with the learned potential PET-MAD choosing the steps, 6 runs (150 to 155 atoms): 262 to 494 s each on 32 vCPUs (AMD EPYC, Intel Xeon).", "r²SCAN+rVV10 single point in VASP, after a rough start in RPBE, 9 runs (150 to 155 atoms): 201 to 3,537 s each on 32 vCPUs (AMD EPYC, Intel Xeon).", "r²SCAN+rVV10 relaxation of a molecule in VASP, with the learned potential PET-MAD choosing the steps (5 atoms): 335 s on 8 vCPUs (AMD EPYC).", "r²SCAN+rVV10 single point of a molecule in VASP, after a rough start in RPBE (5 atoms): 136 s on 8 vCPUs (AMD EPYC).", "r²SCAN+rVV10 search for saddles and their ends in VASP, with the learned potential PET-MAD choosing the steps, 2 runs (155 atoms): 23,337 to 86,668 s each on 32 vCPUs (AMD EPYC, Intel Xeon).", "search for the lowest product with the learned potential PET-MAD and D3(BJ) (155 atoms): 563 s on 16 vCPUs (AMD EPYC).", "first guesses at the step's saddles with the learned potential PET-MAD and D3(BJ) (155 atoms): 503 s on 16 vCPUs (AMD EPYC).", "relaxations with a learned potential, and not DFT (155 atoms): 57 s on one shared H100.", "checks of the proposed structures with the learned potential PET-MAD and D3(BJ) (155 atoms): 27 s on 8 vCPUs (AMD EPYC).", "rev-vdW-DF2 single point in VASP, after a rough start in RPBE, 5 runs (150 to 155 atoms): 195 to 2,393 s each on 16 vCPUs (AMD EPYC, Intel Xeon).", "RPBE single point in VASP, after a rough start in RPBE, 5 runs (150 to 155 atoms): 172 to 2,184 s each on 16 vCPUs (AMD EPYC, Intel Xeon).", "HSE06-D3(BJ) single point in VASP, after a rough start in RPBE, 5 runs (150 to 155 atoms): 417 to 7,516 s each on 32 vCPUs (AMD EPYC, Intel Xeon).", "rev-vdW-DF2 single point of a molecule in VASP, after a rough start in RPBE (5 atoms): 41 s on 8 vCPUs (AMD EPYC).", "RPBE single point of a molecule in VASP, after a rough start in RPBE (5 atoms): 19 s on 8 vCPUs (AMD EPYC).", "HSE06-D3(BJ) single point of a molecule in VASP, after a rough start in RPBE (5 atoms): 29 s on 8 vCPUs (AMD EPYC).", "r²SCAN+rVV10 force constants by finite differences in VASP, 4 runs (150 to 155 atoms): 4,494 to 8,007 s each on 32 vCPUs (AMD EPYC).", "r²SCAN+rVV10 force constants by finite differences in VASP (5 atoms): 697 s on 8 vCPUs (AMD EPYC)."]}